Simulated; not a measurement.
{"formula": "MnGaSn2S5", "space_group": "Cmc2_1", "property": "one free layer's structure and bands, and the energy to peel it off the crystal", "method": {"name": "r²SCAN+rVV10, with HSE06 for the gap that is marked so", "program": "dft", "known_error": "Layers with moments or a Hubbard U are all but untested against measurement, and in our tests of r²SCAN+rVV10 on others its exfoliation energies lay within the wide scatter of measurements for three crystals and 35% under the one measurement for a fourth, the gaps of 11 monolayers were on average a fifth narrower than tunnelling spectra give on a substrate (which itself narrows them), and the ionisation energies of three dichalcogenides were within 0.15 eV of the usual values on a substrate, so that with the narrow gaps their affinities came out 0.4 to 0.6 eV too large, while wide-gap BN's ionisation energy was 1.5 eV too small. Those tests were all without HSE06."}, "notes": ["Energies are for each Å² that the layer has in the crystal.", "The gap is called direct or indirect in the zone of the layer's magnetic cell.", "X lies along the layer's a, and Y along its b.", "The layer's other figures leave out spin–orbit coupling.", "The free layer keeps the order of spins that it has within the crystal, and no other was tried.", "The layer was relaxed with about 14 Å of vacuum between its images, keeping its symmetry, and wasn't tested for distortions or unstable vibrations. Its cell is converged to about 0.3% by its stress, with any steps made between relaxations in fixed cells.", "The space group and the ground state are the bulk crystal's, as are the sizes of the errors in the later notes, though their warnings about the method hold for the layer too.", "The remaining notes are on the crystal's structure and ground state.", "r²SCAN+rVV10 can give a metal moments that are too large, or that the real one lacks, and can choose the wrong order."], "caution": "Some of these results are doubtful; see the notes after them.", "values": {"exfoliation_energy_meV_per_Å2": 39.9, "exfoliation_energy_meV_per_atom": 96, "exfoliation_energy_without_relaxing_the_layer_meV_per_Å2": 60.6, "layer_band_gap_eV": 0.84, "layer_gap_is_direct": null, "layer_least_direct_gap_eV": 0.85, "layer_least_direct_gap_at": "S", "layer_band_gap_hse06_eV": 1.29, "layer_band_gap_with_spin_orbit_eV": 0.83, "layer_ionisation_energy_eV": 5.84, "layer_electron_affinity_eV": 4.99, "layer_magnetic_order": "antiferromagnetic", "layer_thickness_between_outermost_nuclei_Å": 13.26, "layer_strain_when_freed_percent": {"least": -8.8, "greatest": -1.4}, "layer_spacing_in_the_crystal_Å": 9.05, "shortest_contact_between_layers_Å": 3.16}, "structure": {"free_layer": {"layer_group_in_its_standard_setting": "pm2_1b", "cell": {"a": 7.157, "b": 10.876, "gamma": 90.0}, "columns": ["element", "x", "y", "height_Å", "moment_within_its_sphere_μB"], "atoms": [["Mn", 0.0, 0.0411, -4.246, -3.65], ["Mn", 0.5, 0.0411, -4.246, 3.65], ["Mn", 0.0, 0.5411, 4.246, 3.65], ["Mn", 0.5, 0.5411, 4.246, -3.65], ["Ga", 0.25, 0.8834, -1.908, 0.0], ["Ga", 0.75, 0.8834, -1.908, 0.0], ["Ga", 0.25, 0.3834, 1.908, 0.0], ["Ga", 0.75, 0.3834, 1.908, 0.0], ["Sn", 0.25, 0.251, -6.181, 0.0], ["Sn", 0.75, 0.251, -6.181, 0.0], ["Sn", 0.0, 0.2289, -0.748, 0.0], ["Sn", 0.5, 0.2289, -0.748, 0.0], ["Sn", 0.0, 0.7289, 0.748, 0.0], ["Sn", 0.5, 0.7289, 0.748, 0.0], ["Sn", 0.25, 0.751, 6.181, 0.0], ["Sn", 0.75, 0.751, 6.181, 0.0], ["S", 0.0, 0.092, -6.63, -0.08], ["S", 0.5, 0.092, -6.63, 0.08], ["S", 0.25, 0.8924, -4.153, 0.0], ["S", 0.75, 0.8924, -4.153, 0.0], ["S", 0.25, 0.1765, -3.648, 0.0], ["S", 0.75, 0.1765, -3.648, 0.0], ["S", 0.25, 0.687, -1.098, 0.0], ["S", 0.75, 0.687, -1.098, 0.0], ["S", 0.0, 0.9763, -0.882, 0.0], ["S", 0.5, 0.9763, -0.882, 0.0], ["S", 0.0, 0.4763, 0.882, 0.0], ["S", 0.5, 0.4763, 0.882, 0.0], ["S", 0.25, 0.187, 1.098, 0.0], ["S", 0.75, 0.187, 1.098, 0.0], ["S", 0.25, 0.6765, 3.648, 0.0], ["S", 0.75, 0.6765, 3.648, 0.0], ["S", 0.25, 0.3924, 4.153, 0.0], ["S", 0.75, 0.3924, 4.153, 0.0], ["S", 0.0, 0.592, 6.63, 0.08], ["S", 0.5, 0.592, 6.63, -0.08]], "relaxed_in": "r²SCAN+rVV10"}, "bulk_crystal": {"cell": {"a": 3.63, "b": 18.105, "c": 11.923}, "sites": [["Mn", "4a", 0, 0.2173, 0], ["Ga", "4a", 0, 0.4354, 0.4326], ["Sn", "4a", 0, 0.104, 0.2711], ["Sn", "4a", 0, 0.1324, 0.6335], ["S", "4a", 0, 0.0399, 0.0417], ["S", "4a", 0, 0.2836, 0.6326], ["S", "4a", 0, 0.3142, 0.3744], ["S", "4a", 0, 0.3535, 0.9789], ["S", "4a", 0, 0.4983, 0.2689]], "relaxed_in": "r²SCAN+rVV10", "starting_structure": "a calculated one from the Alexandria database"}}, "ground_state": {"method": "r²SCAN+rVV10", "program": "dft", "energy_above_hull_meV_per_atom": 59, "magnetic_order": "antiferromagnetic"}, "notes_on_the_results": {"notes": ["The layer changes its shape when it's freed, with atoms moving by up to 1.5 Å.", "The layer's gap comes out indirect, with its valence top at X and its conduction bottom at S, but by under 0.1 eV, too little for the method to settle.", "In HSE06, by the DFT code, at the same positions and without spin–orbit coupling, the layer's gap is 1.29 eV. The crystal's gap in HSE06 is zero.", "In the DFT code's r²SCAN+rVV10, the layer's gap is 0.83 eV with spin–orbit coupling and 0.84 eV without. The run with the coupling was started with the spins along the layer's normal.", "The cell given is the layer's magnetic one, with 2 times the area of its chemical cell.", "The layer's energy falls unusually far as it relaxes. That may mean that its electrons have settled in another state than the crystal's, and then its values are false.", "r²SCAN can give a metal moments that the real one lacks, so the layer's may be false, and so may the gap that it has with them.", "The shortest contact between the crystal's layers is Sn–S, which may be partly a chemical bond, unlike those in the van der Waals crystals of our tests.", "The longer bonds between the layers would make the crystal count as three-dimensional if all were about 0.1 Å shorter, so calling it layered says little about how firmly the layers hold.", "The remaining notes are on the crystal's structure and ground state.", "The ground state's bands, in r²SCAN+rVV10, touch or overlap only slightly, and that functional can close a real gap."]}, "run_times": {"this_property": ["r²SCAN+rVV10 single point, 5 runs (36 atoms, spin-polarised): from 32 s (15 k-points, cell with vacuum) to 4.3 min (320 k-points) on 16 vCPUs (AMD EPYC), summing to 11 min.", "r²SCAN+rVV10 relaxation in a fixed cell, 8 runs (36 atoms, 40 k-points, spin-polarised, cell with vacuum): from 1.8 min (5 steps) to 4.1 min (13 steps) on 16 vCPUs (AMD EPYC), summing to 21 min.", "r²SCAN+rVV10 single point with band energies, 7 runs (36 atoms, spin-polarised, cell with vacuum): from 62 s (15 k-points, bands at 12 k-points) to 1.9 min (15 k-points, bands at 24 k-points) on 16 vCPUs (AMD EPYC), summing to 9.0 min.", "HSE06 single point with band energies, 2 runs (36 atoms, 4 k-points, bands at 2 k-points, spin-polarised, cell with vacuum): 1.9 to 2.6 min each on 32 vCPUs (AMD EPYC).", "PBEsol+U single point, 2 runs (36 atoms, 4 k-points, spin-polarised, cell with vacuum): 35 to 43 s each on 4 vCPUs (AMD EPYC).", "PBEsol+U search for the lowest filling of the orbitals, 2 runs (36 atoms, 4 k-points, spin-polarised, light settings): 58 s (cell with vacuum) and 75 s on 4 vCPUs (AMD EPYC).", "HSE06 single point, 2 runs (36 atoms, 12 k-points, spin-polarised): 60 to 70 s each on 32 vCPUs.", "PBEsol+U single point, 2 runs (36 atoms, 4 k-points, spin-polarised): 21 to 26 s each on 4 vCPUs (AMD EPYC).", "r²SCAN+rVV10+SOC single point with band energies (36 atoms, 8 k-points, bands at 13 k-points, cell with vacuum): 2.9 min on 16 vCPUs (AMD EPYC).", "Together these used 16 vCPU-hours."]}}